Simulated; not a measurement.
{"formula": "BaIrF6", "space_group": "R-3", "property": "magnetic ordering temperature, exchange couplings and magnons", "method": {"name": "r²SCAN fit to collinear orders' energies, with a classical Monte Carlo", "program": "The DFT code and UppASD 6.0.2", "known_error": "On insulators in our tests, it came within a quarter of the measured ordering temperature for 8 of 17, and was mostly too high."}, "notes": ["These values belong to the calculated collinear order, which may well not be the real one, and another order would have others.", "The couplings are from the energies of collinear orders, with the relaxed crystal held. 14 runs were made, in cells of up to 32 atoms. The k-meshes have 36 to 81 points.", "The Curie–Weiss temperature is much rougher than an ordering temperature, and can have the wrong sign where couplings compete.", "A coupling's neighbours are the number of such pairs that an atom of its first site has, on average.", "With the same couplings, quantum spins S would have mean-field and Curie–Weiss temperatures (S + 1)/S times as large as these classical ones.", "The values leave out spin–orbit coupling.", "The remaining notes are on the crystal's structure and ground state.", "A crystal with this formula and space group has been made, but this one began from another, predicted structure, and needn't have the same arrangement of atoms.", "With spin–orbit coupling a gap in r²SCAN is usually too narrow, so it needn't be nearer the real one than the gap without.", "The magnetic orders were compared without spin–orbit coupling, which is strong on Ir, and can change which is lowest.", "r²SCAN can choose the wrong magnetic order, or give one to a crystal that really has none."], "caution": "The crystal's structure or ground state is in some doubt; see the notes after the results.", "values": {"curie_temperature_K": 0.55, "mean_field_temperature_K": 0.77, "curie_weiss_temperature_K": 0.77, "model_keeps_the_order": true, "magnon_bandwidth_meV": 0.9, "spin_wave_stiffness_meV_Å2": 1.7, "exchange_stiffness_pJ_per_m": 0.01, "mean_spins_with_what_they_induce_μB": {"Ir": 1.0}, "chief_couplings": [{"pair": "Ir–Ir", "distance_Å": 5.42, "neighbours": 6, "J_meV": 0.0}, {"pair": "Ir–Ir", "distance_Å": 6.04, "neighbours": 6, "J_meV": 0.03}, {"pair": "Ir–Ir", "distance_Å": 8.11, "neighbours": 6, "J_meV": 0.0}, {"pair": "Ir–Ir", "distance_Å": 9.39, "neighbours": 6, "J_meV": 0.0}]}, "structure": {"cell": {"a": 5.422, "c": 15.48}, "sites": [["Ba", "3a", 0, 0, 0], ["Ir", "3b", 0, 0, 0.5], ["F", "18f", 0.0168, 0.4225, 0.0917]], "relaxed_in": "r²SCAN", "starting_structure": "a calculated one from the Alexandria database"}, "ground_state": {"method": "r²SCAN", "program": "dft", "energy_above_hull_meV_per_atom": 68, "magnetic_order": "ferromagnetic", "kind_of_order_is_decided_in_this_method": false}, "notes_on_the_results": {"notes": ["They are fitted to E = −Σ J e·e over pairs of unit vectors, so a positive J favours parallel spins. There are 4 couplings, out to 9.4 Å, which take in those of longer bonds. The fit misses the energies by 0.00 meV per spin, where those energies span 0.23 meV per spin.", "All of one atom's couplings add up to: Ir +0.20 meV.", "In the model this order is stable against every small turn, so no spiral, canting or other order lies lower.", "The magnons are from linear spin-wave theory without anisotropy. Their stiffness is the geometric mean of three principal values that run from 0.93 to 6.0 meV Å².", "The remaining notes are on the crystal's structure and ground state.", "The crystal lies 68 meV per atom above another structure of this formula, a measured one (COD 2016268) in space group R-3 too but with its atoms arranged differently.", "The magnetic order is undecided, since the lowest states are too close to rank with confidence.", "The gap depends on the order: in r²SCAN and on the same k-points, another state, with opposed spins and no net moment, has a gap that is 0.12 eV wider.", "Without a U, the gap in r²SCAN of a compound with moments on an open d shell can be several times too narrow.", "Spin–orbit coupling takes the ground state's largest spin moment from 0.52 to 0.32 μB."]}, "run_times": {"this_property": ["r²SCAN single point, 12 runs (spin-polarised): from 8 s (16 atoms, 72 k-points) to 41 s (32 atoms, 40 k-points) on 16 vCPUs (AMD EPYC), summing to 4.5 min.", "r²SCAN single point, 2 runs (16 atoms, 81 k-points, spin-polarised): 12 to 14 s each on 4 vCPUs (AMD EPYC).", "UppASD, classical Heisenberg Monte Carlo temperature scan with the model's ground state and spin waves (1 spin and 12 couplings per cell, supercells of some thousands of spins): 23 s on 16 vCPUs (AMD EPYC).", "Together these used 80 vCPU-minutes."]}}